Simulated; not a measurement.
{"property": "adsorption energy", "adsorbate": "BF3", "adsorbate_name": "boron trifluoride", "adsorbate_formula": "BF3", "surface": "bare monoclinic HfO₂(-111)", "series": ["Adsorption of compounds of B on bare monoclinic HfO₂(-111), changing the ligands", "Adsorption of the compounds MF3 on bare monoclinic HfO₂(-111), changing the central atom M", "Adsorption of BF3 on bare oxides, changing the oxide", "Adsorption of BF3 on monoclinic HfO₂(-111), changing how the surface is ended"], "definition": "The energy of the slab with one adsorbate, less those of the relaxed clean slab and the free adsorbate, so that a negative one means binding. It has no zero-point, thermal or spin–orbit term.", "method": "Plane-wave PAW DFT, with a dipole correction and Gaussian smearing of 0.01 eV, extrapolated to none. r²SCAN+rVV10 relaxed the slabs at a cutoff of 570 eV with the Γ point. rev-vdW-DF2, RPBE-D3, HSE06-D3 and ωB97M-V are self-consistent single points on those structures, at 510 eV (570 for ωB97M-V). D3 is the dftd3 library's, with zero damping for RPBE and Becke–Johnson damping for HSE06. The free adsorbate is in a box, at Γ. The DFT code's cutoffs are the middle of a smooth edge, and its single points have its search for lower electronic states. The slab's runs have no spin, and that with the adsorbate was tested for a magnetic state.", "slab": "The slab was cut from the bulk crystal, with 3 trilayers, of which the lowest is held. Its back is bare and relaxed. Its cell has 72 O and 36 Hf, and one adsorbate on one side, which is 0.76 per nm².", "search": "The learned potential PET-MAD with D3 and another learned potential proposed poses from 208 starts and 48 further moves. DFT took a few steps in 10 trials, and went on to relax 2. The search was for the whole molecule, and didn't look for its reactions, whose products may lie much lower. Starts were put in contact, so a barrier may lie between the gas and a structure here.", "known_errors": "Against 25 measured energies of small molecules on bare MgO, TiO₂ and ZnO, r²SCAN+rVV10 passed our check. It missed them by 0.12 eV on average (20% of their mean), always binding too strongly, and changes between like cases by 0.08 eV (23%). The other methods' errors in the energies were 9% in rev-vdW-DF2, 17% in RPBE-D3, 24% in HSE06-D3 and 19% in ωB97M-V. None of those adsorbates had B or F, so this case counts as unchecked. In 76 adsorptions of molecules on silicon and, less often, its oxide and nitride, mostly weak ones, the mean differences from our values corrected to CCSD(T) were 8% (0.05 eV) for r²SCAN+rVV10, 10% for rev-vdW-DF2, 12% for ωB97M-V, 15% for RPBE-D3 and 17% for HSE06-D3. In 70 random cases, two searches that were at least as thorough as this one differed by over 0.05 eV in five (by up to 1.2 eV, or about 50%), and in a sixth only one of them found a minimum with the molecule whole. So a lower structure is missed in a few per cent or more. In 25 cases, 1.3 to 2 times the area moved the energy by 0.02 eV on average (1%), and 0.19 at most. In 27 cases on nine crystalline faces, a slab half as thick again moved it by 0.01 eV on average (1%) and 0.08 at most, but on rutile TiO₂(110) the thickness moved it by up to 0.3 eV (12%).", "adsorption_energy_eV": {"r²SCAN+rVV10": -2.56, "rev-vdW-DF2": -2.15, "RPBE-D3": -1.76, "HSE06-D3": -2.43, "ωB97M-V": -2.62}, "agreement": "The 5 functionals agree on the sign. They span 0.86 eV, or 34% of r²SCAN+rVV10's value.", "log10_of_the_desorption_rate_per_s": {"about": "Only an estimate, which takes the binding energy for the barrier. Its prefactor of 1e16 per second is assumed, and could be off by two or three powers of ten. Each 0.1 eV of error in the energy is about another, and r²SCAN+rVV10 mostly binds too strongly, so the true rate is probably higher, and may lie outside the range. A reaction may come first.", "150 °C": {"r²SCAN+rVV10": -14, "range_over_the_functionals": [-15, -5]}, "300 °C": {"r²SCAN+rVV10": -7, "range_over_the_functionals": [-7, 1]}}, "in_r²SCAN+rVV10": {"geometry": {"about": "A bond here is a distance within 0.4 Å of the sum of two covalent radii, or 0.3 Å with H.", "binding": "Its B is bonded to 1 O of the surface; 2 of its F are each bonded to 1 Hf of the surface.", "bonds_to_the_surface": {"adsorbate B (which had bonds to 3 F) to surface O (which had bonds to 2 Hf)": {"ang": [1.41], "bond_index_ICOBI": [0.9]}, "adsorbate F (which had bonds to 1 B) to surface Hf (which had bonds to 6 O)": {"ang": [2.23, 2.3], "bond_index_ICOBI": [0.31, 0.26]}}, "height_of_its_lowest_F_over_the_outermost_O_ang": 0.66, "its_most_changed_bonds_free_and_adsorbed_ang": {"B–F": [[1.311, 1.506], [1.311, 1.469], [1.311, 1.34]]}, "angles_free_and_adsorbed_deg": {"at its bonded B": [[120.0, 120.0, 120.0], [105.2, 107.1, 112.0]]}, "largest_move_in_the_slab_but_for_H_ang": {"O": 0.43}, "shortest_distance_to_its_periodic_images_ang": 9.68}, "parts_of_the_energy_eV": {"straining_the_slab": 1.06, "straining_the_adsorbate": 2.64, "joining_the_two_in_those_shapes": -6.26}, "rVV10's_term_within_the_whole_eV": -0.27, "bader_charges_e": {"net_on_the_adsorbate's_atoms": -0.02, "at_its_closest_bonds_before_and_after": {"adsorbate B (which had bonds to 3 F)": [2.51, 2.5], "surface O (which had bonds to 2 Hf)": [-1.25, -1.5], "adsorbate F (which had bonds to 1 B)": [-0.84, -0.84], "surface Hf (which had bonds to 6 O)": [2.69, 2.74]}}, "dipole_of_the_free_adsorbate_debye": 0.0, "shift_of_the_vacuum_level_on_adsorption_eV": 0.53, "vibrations": {"about": "Harmonic and unscaled. The slab is fixed but for atoms bonded to the adsorbate (unless 6.5 or more times as heavy as their partner), so some modes are partly the slab's. The zero-point change is with all of it fixed. The adsorbed list has only modes with over 12% of their kinetic energy on the adsorbate. Modes against the surface are rough, and those under 100 cm⁻¹ aren't listed.", "free_per_cm": [1465, 1461, 886, 684, 477, 476], "adsorbed_per_cm": [1296, 1028, 822, 753, 600, 542, 497, 423, 359, 261, 256, 213, 140, 125, 119], "change_of_zero_point_energy_on_adsorption_eV": 0.03}, "other_relaxed_structures": [{"binding": "1 of its F is bonded to 1 Hf of the surface; its B is bonded to 1 O of the surface; 1 of its F is bonded to 2 Hf of the surface.", "closest_bonds": ["adsorbate F (which had bonds to 1 B) to surface Hf (which had bonds to 6 O), 2.23 Å", "adsorbate B (which had bonds to 3 F) to surface O (which had bonds to 2 Hf), 1.43 Å"], "energy_from_the_same_zero_eV": -2.3}], "structure": {"about": "In Å, from the slab's nearest atom, with z along the outward normal.", "cell_ang": [[11.87, 0.0, 0.0], [-4.945, 11.033, 0.0], [0.0, 0.0, 26.0]], "adsorbate": ["B 0.17 0.90 1.07", "F 0.63 0.44 2.24", "F -1.18 1.47 1.21", "F 1.05 2.05 0.66"], "nearest_atoms_of_the_slab": ["O 0.00 0.00 0.00", "Hf 1.44 2.94 -1.34", "Hf -1.80 0.83 -0.91", "O -0.57 2.39 -1.34", "O -2.90 2.70 -0.48", "O 3.44 2.56 -0.63", "O 1.89 0.97 -1.95", "O 0.34 4.71 -1.00", "Hf 0.96 -0.98 -1.55", "O -2.91 -1.08 -0.52", "O 2.75 -1.03 -0.48", "Hf -1.68 4.20 -1.20", "Hf 3.95 0.53 -1.16", "O -0.83 -0.15 -2.43"]}}, "orbital_levels_from_the_vacuum_eV": {"about": "A thin slab's edges differ from a thick crystal's, and may be those of either face. An empty level within 1.2 eV of the vacuum is left out.", "r²SCAN+rVV10": {"clean_slab_over_the_whole_zone": {"highest_filled": -6.84, "lowest_empty": -2.36}, "free_adsorbate": {"highest_filled": -10.54}, "clean_slab_on_the_mesh": {"highest_filled": -6.86, "lowest_empty": -2.3}, "with_the_adsorbate_on_the_mesh": {"highest_filled": -7.4, "lowest_empty": -2.84, "shares_of_those_on_the_adsorbate": [0.0, 0.0]}}, "HSE06": {"clean_slab_over_the_whole_zone": {"highest_filled": -7.52, "lowest_empty": -1.91}, "free_adsorbate": {"highest_filled": -11.84}, "with_the_adsorbate_on_the_mesh": {"highest_filled": -8.1, "lowest_empty": -2.41, "shares_of_those_on_the_adsorbate": [0.0, 0.0]}}}, "runs_below": "They are those on the slab with its adsorbate, and any that ran out of memory. The references' had like inputs, and are left out with their warnings. The first steps were stopped after six on purpose, which the DFT code can call a failure.", "run_times": ["relaxations with a learned potential, and not DFT (112 atoms): 23 s on one shared H100.", "search for poses with the learned potential PET-MAD-S 1.6.0 and D3 (112 atoms): 1,251 s on 16 vCPUs (AMD EPYC).", "r²SCAN+rVV10 first steps from several poses in the DFT code, 3 runs (112 atoms): 288 to 799 s each on 8 vCPUs (AMD EPYC, Intel Xeon).", "r²SCAN+rVV10 forces at displaced structures, for vibrations, in the DFT code (112 atoms): 1,505 s on 8 vCPUs (AMD EPYC).", "r²SCAN+rVV10 single point, 2 runs (112 atoms): 327 to 408 s each on 8 vCPUs (AMD EPYC).", "rev-vdW-DF2 and RPBE single points (112 atoms): 67 s on 8 vCPUs (AMD EPYC).", "HSE06 single point (112 atoms): 17 s on one H200.", "ωB97M-V single point (112 atoms): 37 s on one H200."]}